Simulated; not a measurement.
{"formula": "CaIrInSn", "space_group": "C2/m", "property": "Bader charges", "method": {"name": "r²SCAN, with Bader's analysis of the density", "program": "our DFT code", "known_error": "In our tests on over 100 crystals, our DFT code's and VASP's mean charges of an element differed by 0.01 e in the median, and by about 0.3 e at most, in perchlorates, where our DFT code's match a calculation with all the electrons."}, "notes": ["A Bader charge is not an oxidation state: in a salt it's usually smaller, and in an alloy it also counts how the atoms share the space.", "Our own script averages the atoms' charges, and gives any maximum of the density on a bond between two like atoms of a non-metal or metalloid to those atoms.", "Electrons between the atoms, as in an electride, count as an atom's unless the density has a maximum there.", "The values leave out spin–orbit coupling."], "values": {"mean_charges_e": {"Ca": 1.4, "Ir": -1.61, "In": 0.08, "Sn": 0.14}, "mean_basin_volumes_Å3": {"Ca": 14.1, "Ir": 27.3, "In": 24.1, "Sn": 24.0}}, "structure": {"cell": {"a": 10.689, "b": 4.369, "c": 7.664, "beta": 90.6}, "sites": [["Ca", "4i", 0.0669, 0, 0.2513], ["Ir", "4i", 0.2132, 0, 0.7388], ["In", "4i", 0.3514, 0, 0.0459], ["Sn", "4i", 0.3545, 0, 0.4464]], "relaxed_in": "r²SCAN", "starting_structure": "a calculated one from the Open Quantum Materials Database"}, "ground_state": {"method": "r²SCAN", "program": "our DFT code", "energy_above_hull_meV_per_atom": 0, "magnetic_order": "none"}, "run_times": {"this_property": ["Our DFT code, r²SCAN single point with Bader charges (8 atoms, 540 k-points): 17 s on 16 vCPUs (Intel Xeon)."]}}